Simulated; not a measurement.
{"formula": "Li3Cu2HP4O14", "space_group": "P-1", "property": "orbital make-up of the electronic states", "method": {"name": "r²SCAN+U (U = 3 eV on Cu), with Löwdin's projections of the states", "program": "our DFT code", "known_error": "In our tests on eleven compounds of Cr to Ni, VASP's U, which acts on other orbitals than our DFT code's, gave the d states 1 to 9 points more of the valence edge, in one made the lowest empty state another band's, and moved the d states' centre up by up to 0.4 eV and the anion's p down by up to 0.6 in the five where those were compared, while another choice of orbitals often changes a share by 10 to 60% of itself."}, "notes": ["Our DFT code projects the states on free atoms' orbitals, made orthogonal by Löwdin's method, and our own script averages over energy, so counts and shares are approximate.", "A shell's centre is the mean energy of the middle 80% of its filled states, over all its element's atoms, and its marks are the means around their 10% and 90% points. Its count includes its share of the bonds, so a formally empty shell has one too.", "What a shell has below the lowest energy that is counted, as in the 2s bands of N, O and F, is left out, so its count can be short.", "Energies are from the valence-band top, and states are counted down to −12 eV. A shell may have gaps between its marks, so its centre is a mean and needn't be a level. Weight in a distant band can pull a mark far out, and the centre too.", "The U lowers the filled states of the shell that it acts on and raises the empty ones, so these figures depend on its size.", "The shares of the highest filled and the lowest empty state are means over any states that are degenerate with them. Those within 0.3 eV can differ, since a flatter band nearby can outweigh that state.", "The rest of the states lies in shells that aren't named, such as most elements' outer s, or in no orbital, as between the atoms. Most metals' empty p shells aren't projected on, so their neighbours' counts and shares take in part of that weight.", "The remaining notes are on the crystal's structure and ground state.", "In our tests on ten oxides and oxychlorides of divalent Cu, the gap in r²SCAN with a U missed measured ones by 0.4 eV on average, and was from 1.0 too narrow to 0.4 too wide.", "r²SCAN+U can choose the wrong magnetic order, or give one to a crystal that really has none."], "caution": "The crystal's structure or ground state is in some doubt; see the notes after the results.", "structure": {"cell": {"a": 4.847, "b": 4.996, "c": 13.002, "alpha": 83.34, "beta": 74.76, "gamma": 61.71}, "sites": [["Li", "1a", 0, 0, 0], ["Li", "2i", 0.3698, 0.718, 0.4285], ["Cu", "2i", 0.1753, 1.0501, 0.7531], ["H", "1d", 0.5, 0, 0], ["P", "2i", 0.1025, 0.3545, 0.352], ["P", "2i", 0.2745, 0.3608, 0.1283], ["O", "2i", 0.1115, 0.66, 0.3373], ["O", "2i", 0.0607, 0.2911, 0.2373], ["O", "2i", 0.1246, 0.7031, 0.1197], ["O", "2i", 0.1892, 0.635, 0.5689], ["O", "2i", 0.25, 0.2099, 0.0388], ["O", "2i", 0.3826, 0.7807, 0.8584], ["O", "2i", 0.4231, 0.087, 0.3651]], "relaxed_in": "r²SCAN+U (U = 3 eV on Cu)", "starting_structure": "a calculated one from the Open Quantum Materials Database"}, "values": {"filled_shells": {"Cu 3d": {"electrons_per_atom": 9.2, "centre_eV": -3.14, "lower_mark_eV": -5.4, "upper_mark_eV": -1.3}, "H 1s": {"electrons_per_atom": 0.4, "centre_eV": -7.56, "lower_mark_eV": -9.7, "upper_mark_eV": -4.9}, "P 3p": {"electrons_per_atom": 1.1, "centre_eV": -5.29, "lower_mark_eV": -8.3, "upper_mark_eV": -2.2}, "O 2p": {"electrons_per_atom": 5.1, "centre_eV": -2.99, "lower_mark_eV": -6.8, "upper_mark_eV": -0.7}}, "shares_within_0.3_eV_of_the_valence_band_top_percent": {"O 2p": 90, "Cu 3d": 8, "the rest": 2}, "shares_within_0.3_eV_of_the_conduction_band_bottom_percent": {"Cu 3d": 70, "O 2p": 23, "P 3p": 1, "the rest": 5}, "shares_of_the_highest_filled_state_percent": {"O 2p": 95, "Cu 3d": 4, "the rest": 1}, "shares_of_the_lowest_empty_state_percent": {"Cu 3d": 70, "O 2p": 23, "P 3p": 1, "the rest": 6}}, "ground_state": {"method": "r²SCAN+U", "program": "our DFT code", "energy_above_hull_meV_per_atom": 31, "magnetic_order": "antiferromagnetic"}, "notes_on_the_results": {"notes": ["The remaining notes are on the crystal's structure and ground state.", "The crystal's relaxation moved far from the starting structure.", "The electrons with a U may settle in several states, and this is the lowest that a search found in this cell."]}, "run_times": {"this_property": ["Our DFT code, r²SCAN+U single point with density of states (48 atoms, 45 k-points, 385-point k-mesh for the density of states, spin-polarised): 4.3 min on 16 vCPUs (Intel Xeon)."]}}